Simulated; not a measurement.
{"formula": "Ti3Pt", "space_group": "Pm-3n", "property": "a calculation that gave no result", "of": {"calculation": "a slab", "settings": {"faces": 3, "most_electrons": 2100, "hybrid_electrons": 1200, "states": true, "thickness": 12, "hybrid": false}, "face": "(1 1 0)", "cut": "2 of 2"}, "method": {"name": "a slab, for the crystal as relaxed in r²SCAN", "program": "dft"}, "caution": "The crystal's structure or ground state is in some doubt; see the notes after the results.", "structure": {"cell": {"a": 5.034}, "sites": [["Ti", "6c", 0.25, 0, 0.5], ["Pt", "2a", 0, 0, 0]], "relaxed_in": "r²SCAN", "starting_structure": "a measured one from the Crystallography Open Database"}, "ground_state": {"method": "r²SCAN", "program": "dft", "energy_above_hull_meV_per_atom": 0, "magnetic_order": "ferrimagnetic", "kind_of_order_is_decided_in_this_method": false}, "notes_on_the_results": {"notes": ["The slab of (1 1 0) gave no values. A run needed more time or memory than it was given.", "The remaining notes are on the crystal's structure and ground state.", "The magnetic order is undecided, since the lowest states are too close to rank with confidence. DFT often gives a metal weak moments that the real one lacks, so this one's may not be real."]}, "run_times": {"this_calculation": ["The learned potential PET-OMat, first guess at the structure, which DFT may not use (8 atoms): 7 s on 4 vCPUs (Intel Xeon).", "The learned potential PET-OMat, screening and relaxations of candidate slabs, 3 runs (at most 96 atoms): from 36 s (1 face) to 99 s (8 faces) on 16 vCPUs, summing to 3.0 min.", "r²SCAN relaxation in a fixed cell, 3 runs (spin-polarised, cell with vacuum): from 17 min (24 atoms, 64 k-points, 6 steps) to 1.8 h (48 atoms, 36 k-points, 10 steps) on 16 vCPUs, summing to 3.3 h.", "r²SCAN relaxation in a fixed cell (24 atoms, 48 k-points, spin-polarised, cell with vacuum, 5 steps): 24 min on 32 vCPUs (AMD EPYC).", "r²SCAN single point, with its SCF unconverged, 4 runs (spin-polarised, cell with vacuum): from 8.7 min (24 atoms, 121 k-points) to 38 min (48 atoms, 64 k-points) on 16 vCPUs (AMD EPYC), summing to 85 min.", "r²SCAN single point, 4 runs (spin-polarised, cell with vacuum): from 11 min (24 atoms, 88 k-points) to 2.0 h (48 atoms, 64 k-points) on 32 vCPUs, summing to 4.1 h.", "r²SCAN single point, 4 runs (spin-polarised): from 56 s (16 atoms, 832 k-points) to 2.0 min (8 atoms, 1,672 k-points) on 16 vCPUs, summing to 5.6 min.", "r²SCAN relaxation in a fixed cell, with its SCF unconverged, 6 runs (spin-polarised, cell with vacuum): from 15 min (24 atoms, 48 k-points) to 84 min (48 atoms, 32 k-points) on 16 vCPUs, summing to 5.2 h.", "r²SCAN relaxation in a fixed cell, out of memory, 2 runs (spin-polarised, cell with vacuum): 6 s (64 atoms, 18 k-points) and 9 s (48 atoms, 32 k-points) on 32 vCPUs (Intel Xeon).", "r²SCAN relaxation in a fixed cell, unfinished (48 atoms, 24 k-points, spin-polarised, cell with vacuum): 5.0 h on 32 vCPUs (AMD EPYC).", "Together these used 467 vCPU-hours."]}}